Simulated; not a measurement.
{"formula": "Mn4Co3", "space_group": "R-3", "property": "surface energy and work function", "of": {"face": "(3 -2 -1 2)", "termination": "Mn4Co3, with Mn4Co3 at 2.03 Å beneath it as cut"}, "method": {"name": "r²SCAN on a slab", "program": "dft", "known_error": "In our r²SCAN tests on four faces of Fe and Ni, work functions were 0.25 to 1.0 eV too low, and Fe's mean surface energy matched measurement; other magnets' are untested."}, "notes": ["The slab was started in the crystal's magnetic order, and no other was tried at the face.", "The surface stress is rough: in our test on one face of a metal, it went from 0.8 to 1.9 N/m with the mesh and the thickness.", "The moments are sizes, for each element's outermost atoms, however deep those lie. Each is within a sphere whose radius is about 0.4 of its atom's shortest bond, so a change in that bond at the face changes the value by that alone.", "The slab is bare and stoichiometric. A learned potential (PET-OMat) chose its cut and starting positions, from which r²SCAN relaxed it. A reconstruction may have been missed, and no other thickness was tried.", "The remaining notes are on the crystal's structure and ground state.", "r²SCAN puts the magnetic metals Cr, Fe and Co too low in energy beside many of their compounds, so one that has been made can seem unstable, most of all where that element is among its competing phases.", "r²SCAN can give a metal moments that are too large, or that the real one lacks, and can choose the wrong order.", "r²SCAN's large moments on Mn made several metals' volumes over 5% too large in our tests."], "values": {"surface_energy_J_per_m2": 2.34, "work_function_eV": 4.51, "tensile_surface_stress_averaged_over_directions_N_per_m": -0.8, "outer_atoms_move_out_from_slab_middle_A": {"Mn": {"least": -0.07, "greatest": 0.13}, "Co": 0.04}, "moment_within_spheres_of_topmost_atoms_μB": {"Mn": {"least": 3.53, "greatest": 3.93}, "Co": 1.78}, "their_moment_within_spheres_in_the_crystal_μB": {"Mn": 3.21, "Co": 1.38}}, "structure": {"cell": {"a": 10.756, "c": 4.986}, "sites": [["Mn", "3a", 0, 0, 0], ["Mn", "3b", 0, 0, 0.5], ["Mn", "18f", 0.0493, 0.2446, 0.1713], ["Co", "18f", 0.0484, 0.2365, 0.6704]], "relaxed_in": "r²SCAN", "starting_structure": "a calculated one from the Alexandria database", "slab": {"atoms": 70, "thickness_A": 10.2, "surface_cell": {"a": 7.04, "b": 11.86, "gamma": 78.6}}}, "ground_state": {"method": "r²SCAN", "program": "dft", "energy_above_hull_meV_per_atom": 49, "magnetic_order": "ferrimagnetic"}, "notes_on_the_results": {"notes": ["The cut breaks 34.2 Mn–Co (2.45 to 2.85 Å), 22.0 Mn–Mn (2.49 to 2.95 Å) and 12.2 Co–Co (2.86 to 2.91 Å) bonds per nm², for the two new faces together."]}, "run_times": {"this_property": ["The learned potential PET-OMat, first guess at the structure, which DFT may not use (14 atoms): 9 s on 4 vCPUs (AMD EPYC).", "The learned potential PET-OMat, screening and relaxations of candidate slabs, 3 runs (at most 96 atoms): from 60 s (1 face) to 3.1 min (13 faces) on 16 vCPUs, summing to 5.9 min.", "r²SCAN relaxation in a fixed cell (70 atoms, 24 k-points, spin-polarised, cell with vacuum, 8 steps): 26 s on one H100 GPU.", "r²SCAN single point (70 atoms, 40 k-points, spin-polarised, cell with vacuum): 13 s on one H100 GPU.", "r²SCAN single point, 2 runs (14 atoms, spin-polarised): 6.0 min (1,280 k-points) and 7.0 min (1,287 k-points) on 4 vCPUs (Intel Xeon 6975P-C).", "r²SCAN single point, 2 runs (28 atoms, spin-polarised): 4.8 min (675 k-points) and 5.4 min (715 k-points) on 16 vCPUs.", "r²SCAN relaxation in a fixed cell, 4 runs (spin-polarised, cell with vacuum): from 2.9 min (28 atoms, 48 k-points, 6 steps) to 11 min (42 atoms, 36 k-points, 6 steps) on 16 vCPUs, summing to 30 min.", "r²SCAN single point, 4 runs (spin-polarised, cell with vacuum): from 5.2 min (28 atoms, 99 k-points) to 12 min (84 atoms, 45 k-points) on 16 vCPUs (Intel Xeon), summing to 28 min.", "r²SCAN single point (14 atoms, 1,215 k-points, spin-polarised): 6 s on one H100 GPU.", "Together these used 20 vCPU-hours and 45 s of an H100.", "These runs were for 5 cuts of its faces together."]}}